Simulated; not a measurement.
{"formula": "Sr3Rh4Pb13", "space_group": "Pm-3n", "property": "relaxed structure and formation energy", "method": {"name": "r²SCAN", "program": "dft", "known_error": "On alloys and other crystals with few anions or none in our tests, it missed measured formation enthalpies by 0.05 eV per atom and volumes by 1.5% on average. Its competing phases and elements may have used any of our builds. Put on one zero, their energies agreed within 0.13 meV per atom in nine of ten, but about one magnetic run in fifty ended in another state."}, "notes": ["A learned potential took the relaxation's first steps, and DFT finished it. No distortion of lower symmetry was looked for, except any that an order of spins or orbitals brings, so the crystal may be unstable against one.", "The values with spin–orbit coupling rest on a further run, with no atom moved. All the others leave it out.", "The hull is built from a list of measured and predicted phases of these elements, in the same method. Most of those were relaxed by a learned potential and then loosely by DFT, which in a few left the potential's cell as it was.", "In our tests the cohesive energies of 22 transition metals missed by 0.4 eV per atom on average, and a compound carries its elements' errors in proportion.", "Without spin–orbit coupling, which lowers free atoms of Tl, Pb, Bi and Po, the cohesive energy is too high.", "The states at the Fermi level are averaged over about 0.1 eV.", "A label such as Pb1 counts that element's sites, in the structure's order.", "The formation energy is relative to fcc Sr (ferromagnetic in r²SCAN, unlike the real metal; the moments lower that metal by about 8 meV per Sr atom), fcc Rh and fcc Pb.", "Our list of phases has no other structure of this formula, so none was compared."], "values": {"formation_energy_eV_per_atom": -0.375, "energy_above_hull_meV_per_atom": 0, "cohesive_energy_eV_per_atom": 3.56, "band_gap_eV": 0.0, "states_at_fermi_level_per_eV_per_atom": 0.46, "unenhanced_sommerfeld_coefficient_mJ_per_K2_per_mol_of_atoms": 1.09, "density_g_per_cm3": 10.56, "volume_Å3_per_atom": 26.47, "magnetic_order": "none", "formation_energy_with_spin_orbit_eV_per_atom": -0.375, "band_gap_with_spin_orbit_eV": 0.0, "states_at_fermi_level_with_spin_orbit_per_eV_per_atom": 0.49, "dimensions_of_bonding": 3, "is_polar": false, "nearest_neighbours_Å": {"Rh–Pb": 2.77, "Pb–Pb": 3.18, "Sr–Pb": 3.55}, "neighbours": {"Sr": "12 Pb (4 at 3.55 and 8 at 3.62 Å) and 4 Rh at 3.60 Å", "Rh": "6 Pb at 2.77 Å and 3 Sr at 3.60 Å", "Pb1": "12 Pb at 3.46 Å [icosahedron]", "Pb2": "2 Rh at 2.77 Å (133° apart), 4 Pb (1 at 3.18, 2 at 3.44 and 1 at 3.46 Å) and 3 Sr (1 at 3.55 and 2 at 3.62 Å)"}, "lowest_mixture_of_other_formulas": [{"formula": "SrRh4Pb6", "space_group": "I-42m", "share_of_atoms": 0.508, "formation_energy_eV_per_atom": -0.32, "structure_is_from": "OQMD"}, {"formula": "SrPb3", "space_group": "R3m", "share_of_atoms": 0.415, "formation_energy_eV_per_atom": -0.454, "structure_is_by_analogy": true}, {"formula": "RhPb4", "space_group": "P3_121", "share_of_atoms": 0.077, "formation_energy_eV_per_atom": -0.097, "structure_is_by_analogy": true}], "energy_above_that_mixture_meV_per_atom": -16}, "measured": ["Measured at an unlisted temperature: a = 10.053 Å (Journal of the Less-Common Metals 155, 1, 1989; COD 1522414). The relaxed volume is 4.2% larger. In the measured cell, the relaxed fractional coordinates put every atom within 0.01 Å of its measured place.", "Measured: volume 25.40 Å³/atom (diffraction)."], "structure": {"cell": {"a": 10.193}, "sites": [["Sr", "6c", 0.25, 0, 0.5], ["Rh", "8e", 0.25, 0.25, 0.25], ["Pb", "2a", 0, 0, 0], ["Pb", "24k", 0, 0.1559, 0.3019]], "relaxed_in": "r²SCAN", "before_relaxation": {"source": "a measured one from the Crystallography Open Database", "space_group": "Pm-3n", "cell": {"a": 10.053}, "sites": [["Sr", "6c", 0.25, 0, 0.5], ["Rh", "8e", 0.25, 0.25, 0.25], ["Pb", "2a", 0, 0, 0], ["Pb", "24k", 0, 0.1554, 0.3026]]}}, "notes_on_the_results": {"notes": ["The relaxed crystal is itself among the listed phases, one from the Materials Project, and the Materials Project or the COD lists a sample in its space group.", "No lower state came from starting with parallel or opposed spins."]}, "run_times": {"relaxation_and_ground_state": ["The learned potential PET-MAD, first guess at the structure, which DFT may not use (40 atoms): 15 s on 4 vCPUs (AMD EPYC).", "r²SCAN single point, 6 runs (40 atoms): from 19 s (32 k-points, light settings) to 1.8 min (32 k-points, spin-polarised, light settings) on 4 vCPUs, summing to 6.2 min.", "r²SCAN single point, 3 runs (spin-polarised, light settings): from 4 s (40 atoms, 32 k-points) to 5 s (80 atoms, 16 k-points) on one H100 GPU, summing to 14 s.", "r²SCAN relaxation (40 atoms, 54 k-points, 4 steps): 5 s on one H100 GPU.", "r²SCAN relaxation (40 atoms, 5×5×5 k-mesh, 3 steps): 2.2 min on 4 vCPUs (Intel Xeon Platinum 8175M).", "r²SCAN single point with band energies (40 atoms, 54 k-points, bands at 19 k-points): 1.7 min on 4 vCPUs (Intel Xeon 6975P-C).", "r²SCAN single point with density of states (40 atoms, 3×3×3 k-mesh, 6×6×6 k-mesh for the density of states): 2.2 min on 4 vCPUs (Intel Xeon Platinum 8259CL).", "r²SCAN+SOC single point with density of states (40 atoms, 3×3×3 k-mesh, 6×6×6 k-mesh for the density of states): 63 s on 16 vCPUs (AMD EPYC).", "Together these used 67 vCPU-minutes and 19 s of an H100."]}}